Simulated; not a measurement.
{"formula": "KPb2CeSe4", "space_group": "P2/m", "property": "band gap", "method": {"name": "HSE06, without phonons or spin–orbit coupling", "program": "dft", "known_error": "We have no test on such magnets, and in our tests on 44 magnetic insulators of 3d metals HSE06 missed the measured gap by 0.7 eV on average."}, "notes": ["Whether the gap is direct is judged in the zone of the magnetic cell, which is twice as large as the crystal's primitive cell and folds its bands.", "Spin–orbit coupling, which is left out, may narrow this gap.", "In our tests on 186 insulators with lead, it took 0.3 eV off the gap in the median, and up to 1.4.", "The remaining notes are on the crystal's structure and ground state.", "r²SCAN leaves the 4f electron of trivalent Ce at the Fermi level, which can make an insulator a metal. A partly filled 4f shell has several states in r²SCAN, and a calculation can end in one that is up to 0.1 eV per atom above the lowest.", "r²SCAN+rVV10 can choose the wrong magnetic order, or give one to a crystal that really has none."], "caution": "The crystal's structure or ground state is in some doubt; see the notes after the results.", "structure": {"cell": {"a": 7.571, "b": 4.364, "c": 7.557, "beta": 108.56}, "sites": [["K", "1a", 0, 0, 0], ["Pb", "1e", 0.5, 0.5, 0], ["Pb", "1g", 0.5, 0, 0.5], ["Ce", "1f", 0, 0.5, 0.5], ["Se", "2m", 0.2435, 0, 0.7356], ["Se", "2n", 0.2521, 0.5, 0.2685]], "relaxed_in": "r²SCAN+rVV10", "starting_structure": "a calculated one from the Alexandria database"}, "values": {"band_gap_eV": 1.83, "gap_type": "direct", "least_direct_gap_eV": 1.83, "band_gap_with_spin_orbit_eV": null}, "ground_state": {"method": "r²SCAN+rVV10", "program": "dft", "energy_above_hull_meV_per_atom": 62, "band_gap_eV": 0.99, "band_gap_with_spin_orbit_eV": 0.66, "magnetic_order": "antiferromagnetic", "kind_of_order_is_decided_in_this_method": false}, "notes_on_the_results": {"notes": ["HSE06 with spin–orbit coupling isn't set up here for magnets. The change that the coupling makes in r²SCAN+rVV10 would leave a gap of 1.49 eV, but what it does to this partly filled shell there needn't hold in HSE06.", "The remaining notes are on the crystal's structure and ground state.", "The magnetic order is undecided, since the states that were compared may fill their orbitals differently.", "A run with spin–orbit coupling can settle in several states, so it was started both afresh and from the saved density of a run without the coupling. The start from the density gives the values with the coupling, since it ended 147 meV per Ce atom below the fresh start, which had a gap of 0.39 eV. These starts can't rule out a still lower state. Each run that read the density was on the DFT code, and its time includes a repeat of the run that saved it."]}, "run_times": {"this_property": ["HSE06 single point with band energies, with its SCF unconverged, 3 runs (16 atoms, 16 k-points, bands at 5 k-points, spin-polarised): 3.2 to 4.1 min each on 16 vCPUs (Intel Xeon), summing to 11 min.", "PBEsol+U single point, 2 runs (16 atoms, 9 k-points, spin-polarised): 24 s to 4.2 min each on 4 vCPUs (Intel Xeon).", "PBEsol+U search for the lowest filling of the orbitals (16 atoms, 9 k-points, spin-polarised, light settings): 95 s on 4 vCPUs (Intel Xeon).", "HSE06 single point with band energies (16 atoms, 16 k-points, bands at 5 k-points, spin-polarised): 8.1 min on 16 vCPUs (Intel Xeon).", "Together these used 5.5 vCPU-hours."]}}